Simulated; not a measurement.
{"formula": "NaBH4", "space_group": "P4_2/nmc", "property": "the elastic constants, and the bulk, shear and Young's moduli, in a hybrid", "method": {"name": "small strains in a hybrid, starting from the crystal as relaxed in B3LYP", "program": "dft", "run_in": "B3LYP", "as_run": ["The DFT code strained the relaxed crystal in B3LYP. Its stresses are corrected for a coarse k-mesh by runs of r²SCAN."], "by_quantity": ["elastic constant C₁₁, elastic constant C₁₂, elastic constant C₁₃, elastic constant C₃₃, elastic constant C₄₄, elastic constant C₆₆: B3LYP; in the model cell's axes, which needn't be the real crystal's"], "in_general": "The crystal is strained slightly along each independent direction, in the hybrid that relaxed it and its own magnetic order. Each cell's atoms are relaxed on a coarse k-mesh, and r²SCAN's change of stress on a fine one corrects for that, except in a magnetic or correlated insulator, or where a strain nearly closes r²SCAN's gap. The moduli are Hill's means at 0 K. The DFT code relaxes the crystal and each strained cell's atoms, and gives the stresses. Our own scripts combine them and fit the constants.", "caveats": ["At room temperature it is cubic, with its BH₄ ions oriented at random. This is the ordered tetragonal form that it takes when cold."]}, "notes": ["The DFT code strained the relaxed crystal in B3LYP. Its stresses are corrected for a coarse k-mesh by runs of r²SCAN."], "values": {"bulk_modulus_in_GPa": 18, "shear_modulus_in_GPa": 9, "Young's_modulus_in_GPa": 22}, "structure": {"origin_choice": 2, "cell": {"a": 4.384, "c": 5.877}, "sites": [["Na", "2a", 0.75, 0.25, 0.75], ["B", "2b", 0.75, 0.25, 0.25], ["H", "8g", 0.25, 0.523, 0.6314]], "relaxed_in": "B3LYP", "starting_structure": "a calculated one from the Materials Project"}, "notes_on_the_results": {"notes": ["Elastic constants in GPa (atoms relaxed under strains of about 1%, x along a and y in the plane of a and b): C₁₁ = 34.1, C₁₂ = 5.3, C₁₃ = 12.5, C₃₃ = 37.5, C₄₄ = 8.7, C₆₆ = 4.1.", "A polycrystal, by Hill's mean: bulk modulus 18.3 GPa, shear modulus 8.6 GPa, Young's modulus 22.2 GPa, Poisson's ratio 0.30.", "Held at B3LYP's lattice and not its own, and with its atoms relaxed, r²SCAN gives a bulk modulus of 17.0 GPa and a shear modulus of 9.7 GPa."]}, "run_times": {"this_calculation": ["r²SCAN relaxation in a fixed cell for the elastic constants, 3 runs (12 atoms, 150 k-points): from 7 s (4 steps) to 7 s (3 steps) on 4 vCPUs (AMD EPYC), summing to 21 s.", "r²SCAN relaxation in a fixed cell for the elastic constants, 2 runs (12 atoms, 150 k-points, 5 steps): 7 to 9 s each on 16 vCPUs (Intel Xeon).", "B3LYP relaxation in a fixed cell for the elastic constants, 4 runs (12 atoms, 32 k-points): from 8 s (1 step) to 14 s (4 steps) on 16 vCPUs (Intel Xeon), summing to 42 s.", "r²SCAN single point for the elastic constants, 8 runs (12 atoms): from 5 s (32 k-points) to 8 s (150 k-points) on 4 vCPUs (AMD EPYC), summing to 56 s.", "Together these used 21 vCPU-minutes."]}}